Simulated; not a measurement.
{"material": "amorphous Ge₁₇Se₇₄Te₉", "nominal_atomic_percent": {"Ge": 17.0, "Se": 74.0, "Te": 9.0}, "how_its_cells_were_made": "A learned potential (a NEP) cooled 6 melts of about 100 atoms (starting temperature 1200 K) at 0.7 K/ps, under 0.3 GPa, and another, PET-MAD, annealed them. VASP, in r²SCAN+rVV10 without spin, then relaxed each glass's atoms and volume at 0 K. The melts were cooled under a load, which was chosen to bring six trial glasses near their measured densities. So fast a quench leaves more disorder than a real glass has, and the composition may really crystallise or unmix.", "cell": "Number 4 of 6. One cell's values scatter about the glass's.", "atoms_in_the_cell": {"Ge": 17, "Se": 74, "Te": 9}, "structure": {"method": "A learned potential's quench, last relaxed in r²SCAN+rVV10 by our DFT code.", "cubic_cell_side_angstrom": 14.668, "positions_angstrom": {"Ge": [[0.69, 3.69, 9.75], [11.94, 5.55, 0.11], [8.52, 7.36, 3.94], [14.05, 11.91, 8.19], [3.15, 5.14, 7.31], [1.15, 9.3, 0.68], [2.23, 12.5, 5.77], [4.82, 3.72, 13.67], [0.03, 11.84, 11.19], [9.62, 12.79, 4.91], [4.36, 0.56, 5.17], [10.8, 0.19, 0.81], [8.15, 13.32, 11.19], [4.46, 10.59, 0.6], [4.58, 1.06, 1.44], [9.09, 1.35, 12.39], [13.79, 5.07, 12.44]], "Se": [[2.59, 3.01, 14.12], [13.52, 3.81, 14.43], [6.74, 13.41, 9.26], [10.14, 14.57, 10.81], [2.37, 3.07, 8.2], [14.61, 7.66, 1.92], [7.52, 6.66, 11.31], [12.1, 9.29, 9.04], [12.3, 4.09, 10.83], [3.89, 14.0, 14.6], [12.81, 14.35, 13.02], [12.25, 10.76, 7.11], [0.16, 6.16, 5.57], [10.01, 6.38, 8.94], [1.33, 5.12, 11.58], [7.77, 8.58, 0.6], [1.98, 13.42, 3.57], [4.3, 13.35, 6.62], [13.56, 10.4, 12.71], [8.8, 14.65, 2.05], [13.44, 4.86, 8.92], [1.79, 6.96, 8.05], [2.47, 10.17, 6.04], [8.83, 11.09, 6.41], [5.98, 4.76, 3.83], [9.2, 5.7, 6.84], [5.72, 5.75, 14.5], [5.79, 7.36, 12.77], [3.35, 7.74, 9.7], [0.43, 13.58, 6.92], [4.69, 3.94, 11.27], [13.08, 13.08, 9.99], [5.72, 12.56, 0.3], [11.31, 12.95, 14.18], [9.69, 5.45, 14.03], [1.66, 13.28, 12.25], [3.54, 10.23, 13.1], [1.65, 6.04, 1.82], [8.76, 0.06, 5.98], [10.41, 7.09, 5.37], [5.14, 7.87, 8.21], [2.69, 10.38, 2.19], [5.66, 8.84, 1.63], [8.8, 12.39, 2.68], [5.43, 5.54, 7.93], [5.18, 11.92, 10.2], [8.39, 11.1, 12.02], [5.4, 2.23, 6.59], [0.91, 10.54, 9.37], [2.66, 2.43, 1.76], [12.63, 4.02, 3.37], [5.72, 0.11, 3.3], [13.79, 8.34, 5.98], [8.63, 3.44, 11.38], [2.37, 8.26, 13.6], [10.3, 2.14, 14.25], [12.97, 7.16, 13.29], [14.47, 11.14, 0.07], [6.25, 2.41, 0.39], [7.08, 3.13, 5.27], [11.44, 5.87, 2.43], [6.61, 7.96, 5.27], [14.53, 1.55, 10.4], [12.81, 0.91, 1.95], [2.95, 4.51, 5.0], [7.26, 14.63, 12.95], [9.82, 8.74, 9.13], [8.04, 5.27, 2.83], [0.64, 9.48, 4.66], [2.07, 0.91, 4.55], [9.23, 9.03, 2.4], [13.06, 4.63, 5.6], [5.33, 1.88, 10.37], [11.99, 13.0, 4.61]], "Te": [[3.4, 6.59, 3.56], [7.56, 2.54, 9.29], [14.53, 0.17, 0.17], [6.61, 10.5, 5.32], [2.04, 0.17, 10.31], [9.83, 7.31, 12.24], [10.33, 1.84, 5.0], [6.71, 9.9, 10.47], [12.53, 0.5, 5.88]]}}, "density": {"method": "The volume that VASP's r²SCAN+rVV10 gave after the learned potential's quench.", "known_error": "It was about 4% under the measured density in 32 chalcogenide glasses and films.", "g_per_cm3": 4.33}, "thermal_conductivity": {"method": "Calculated by the harmonic theory of Allen and Feldman, in r²SCAN+rVV10 without spin, by our plane-wave PAW DFT code. That relaxed the cell's atoms again at its volume, to 0.003 eV/Å, and found its force constants by perturbation theory, at 300 eV and Γ. They were interpolated to 4×4×4 wavevectors, with the long-ranged forces of the Born charges. A mode's diffusivity sums its couplings to the others by the heat flux, and we gave that sum's delta function a Gaussian's standard deviation of 0.36 meV, which is four spacings of the lower half of the modes. The modes have Bose–Einstein statistics, and the structure is frozen at every temperature. Anharmonicity, the long free paths of sound waves, any electrons' heat and a film's interfaces are left out.", "known_error": "It usually reads low, and it failed its check on changes. For about 35 chalcogenide glasses and films at room temperature, it gave a median of about 0.75 of the measured value, and 0.6 to 1.15 for eight in ten. Most bulk selenides read about 0.7, as did Ge₂Sb₂Te₅, the best-measured film, while one laboratory's films and two Te-rich glasses mostly read high. It followed the changes among bulk Ge–Ga–Se glasses, but among like tellurides it did worse than assuming none. Other temperatures are unchecked, and many such glasses soften or crystallise below 600 K.", "at_300_k_w_per_m_k": 0.125, "along_x_y_and_z_at_300_k_w_per_m_k": [0.109, 0.135, 0.132], "by_temperature_w_per_m_k": {"100 K": 0.116, "150 K": 0.121, "200 K": 0.124, "250 K": 0.125, "300 K": 0.125, "400 K": 0.126, "500 K": 0.126, "600 K": 0.127}}, "dielectric_response": {"method": "Perturbation theory in r²SCAN+rVV10 by our DFT code, on one shifted k-point, with the ions' part from the harmonic modes at Γ. One soft mode can dominate that part in a cell.", "known_error": "These weren't checked against measurements, and defect levels in a quenched cell's gap can inflate them. In 99 chalcogenide cells the electronic constant was a median 6% above that of a method in VASP, and the static one 9%.", "electronic_dielectric_constant": 7.11, "static_dielectric_constant": 9.43, "mean_born_charges_e": {"Ge": 2.35, "Se": -0.62, "Te": 0.61}}, "run_times": ["r²SCAN+rVV10 relaxation, perturbation theory with a field and Allen–Feldman sums in our DFT code (100 atoms): 1,223 s on 16 vCPUs (AMD EPYC)."]}